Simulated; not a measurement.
{"formula": "La2Pt3GaSn4", "space_group": "P-4m2", "property": "orbital make-up of the electronic states", "method": {"name": "r²SCAN, with Löwdin's projections of the states", "program": "our DFT code", "known_error": "In our tests on 61 crystals, our DFT code and VASP agreed within 0.05 eV on a centre and 1 point on a share nine times in ten, but another choice of orbitals often changes a share by 10 to 60% of itself, and typically moves a centre by 0.1 eV, or by 0.3 for an early metal's d and 0.7 for a metal's p."}, "notes": ["Our DFT code projects the states on free atoms' orbitals, made orthogonal by Löwdin's method, and our own script averages over energy, so counts and shares are approximate.", "A shell's centre is the mean energy of the middle 80% of its filled states, over all its element's atoms, and its marks are the means around their 10% and 90% points. Its count includes its share of the bonds, so a formally empty shell has one too.", "Energies are from the Fermi level, and states are counted down to −12 eV, or −17 for La 5d, Ga 4s, Ga 4p, Sn 5s and Sn 5p. A shell may have gaps between its marks, so its centre is a mean and needn't be a level. Weight in a distant band can pull a mark far out, and the centre too.", "Densities of states are of both spins, and are converged to about 5%, except beside narrow peaks and in dips. Those at the Fermi level are averaged over about 0.1 eV, so beside a steep edge they take in its tail.", "The rest of the states lies in shells that aren't named, such as most elements' outer s, or in no orbital, as between the atoms. Most metals' empty p shells aren't projected on, so their neighbours' counts and shares take in part of that weight.", "The d shell of La is wide enough to take in part of the neighbours' states, so its weight in the filled states and at the Fermi level can be too high.", "The f shell of La is empty in the free atom, so its count is mixed in from other states, and its weight in the filled states and at the Fermi level depends much on the projection.", "These states are calculated without spin–orbit coupling, which would split Pt 5d and Sn 5p.", "The remaining notes are on the crystal's structure and ground state.", "r²SCAN puts grey tin, the reference for Sn, about 0.1 eV per atom too far below white tin, the metal (against the real difference in Mehl et al., arXiv:2010.07168). So a metal's formation energy can be about 0.1 eV too high for each Sn atom, as our fit to measured intermetallics also finds, with a wide scatter. That changes its energy above the hull only where elemental Sn is a competing phase."], "values": {"filled_shells": {"La 5d": {"electrons_per_atom": 2.1, "centre_eV": -2.42, "lower_mark_eV": -7.2, "upper_mark_eV": -0.4}, "La 4f": {"electrons_per_atom": 0.2, "centre_eV": -1.66, "lower_mark_eV": -4.8, "upper_mark_eV": -0.2}, "Pt 5d": {"electrons_per_atom": 9.0, "centre_eV": -3.64, "lower_mark_eV": -5.2, "upper_mark_eV": -2.0}, "Ga 4s": {"electrons_per_atom": 1.2, "centre_eV": -6.61, "lower_mark_eV": -10.0, "upper_mark_eV": -1.5}, "Ga 4p": {"electrons_per_atom": 2.1, "centre_eV": -3.95, "lower_mark_eV": -8.7, "upper_mark_eV": -0.9}, "Sn 5s": {"electrons_per_atom": 1.3, "centre_eV": -8.03, "lower_mark_eV": -10.2, "upper_mark_eV": -2.6}, "Sn 5p": {"electrons_per_atom": 2.7, "centre_eV": -3.51, "lower_mark_eV": -6.9, "upper_mark_eV": -0.8}}, "states_at_the_fermi_level_per_eV_per_atom": 0.35, "mean_states_per_eV_per_atom_in_ranges_from_the_fermi_level": {"−1.5 to 0 eV": 0.49, "−0.3 to 0 eV": 0.4, "0 to 0.3 eV": 0.4, "0 to 1.5 eV": 0.39}, "shares_at_the_fermi_level_percent": {"La 5d": 30, "Sn 5p": 30, "Pt 5d": 14, "La 4f": 6, "Ga 4p": 5, "Sn 5s": 4, "Ga 4s": 3, "the rest": 9}, "states_at_the_fermi_level_per_eV_per_atom_of_its_element": {"La 5d": 0.53, "La 4f": 0.1, "Pt 5d": 0.16, "Ga 4s": 0.093, "Ga 4p": 0.18, "Sn 5s": 0.039, "Sn 5p": 0.26}}, "structure": {"cell": {"a": 4.625, "c": 10.749}, "sites": [["La", "2g", 0, 0.5, 0.2436], ["Pt", "1a", 0, 0, 0], ["Pt", "2g", 0, 0.5, 0.6249], ["Ga", "1b", 0.5, 0.5, 0], ["Sn", "1c", 0.5, 0.5, 0.5], ["Sn", "1d", 0, 0, 0.5], ["Sn", "2g", 0, 0.5, 0.867]], "relaxed_in": "r²SCAN", "starting_structure": "a calculated one from the Alexandria database"}, "ground_state": {"method": "r²SCAN", "program": "our DFT code", "energy_above_hull_meV_per_atom": 48, "magnetic_order": "none"}, "notes_on_the_results": {"notes": ["Within 1.5 eV of the Fermi level the density of states, per eV and atom and averaged over about 0.1 eV, is highest (1.12) at the upper end of that range. Within 1.5 eV of the Fermi level it is lowest (0.19) at +0.85 eV."]}, "run_times": {"this_property": ["Our DFT code, r²SCAN single point with density of states (10 atoms, 256 k-points, 1,176-point k-mesh for the density of states): 45 s on 16 vCPUs (AMD EPYC)."]}}